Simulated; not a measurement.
{"series": "A free film of a compound in the phase polar orthorhombic (Pca2₁) with (111) faces, 6 layers of cations thick, at its crystal's own lattice, with 1 × (OH⁻ added on the polarisation's positive face and H⁺ added on its negative one) in the cell, doped with 1 × (2 Y for the host's cation and 1 O vacancy) in the cell", "what_changes": "the compound", "about": "These values are gathered from the members' own records, and the series may have further members that aren't given here. A pair of members is compared in the methods that have both. The methods disagree on it if two put it in opposite orders, each by more than any stated margin, and it's otherwise too close to tell if one is within that margin. Signs are counted likewise. A percentage is null where the mean size is within the margin. Agreement between methods doesn't show that they're right.", "quantities": [{"quantity": "the segregation energy from the middle to the top layer, in eV for each atom of the first-named dopant", "methods_and_checks": ["Single points, in VASP unless another code is named, on r²SCAN+rVV10 structures that the learned potential PET-MAD searched, at 0 K with static nuclei. One-shot HSE06 is HSE06's energy and levels on r²SCAN+rVV10's orbitals, without self-consistency. Each member is in the lowest form that was found to keep its phase and its dopants' depth, and their sites in those needn't be alike. r²SCAN+rVV10's segregation energies, against 4 estimated from annealed surfaces (Y in ZrO2 and Al2O3, Ca in MgO and Mg in Al2O3): 143% off on average (our mark is 50%), and 3 are too large in size; 4 of 4 have the right sign. This missed our marks. Their trends across dopants, and the solution energies, are unchecked. A search with twice the effort, from another seed, found a lower form, by over 0.05 eV a cell, in 3 of 35 of the dopants' depths that keep their phase. The largest gain was 1.05 eV a cell, or 70% of their mean solution energy."], "members": [{"member": "HfO2", "note": "Its record lists doubts. Its top is the polarisation's negative face.", "r²SCAN+rVV10": -0.899, "r²SCAN": -0.834, "PBEsol": -0.77, "LDA": -0.798, "one-shot HSE06": -0.785}, {"member": "ZrO2", "note": "Its record lists doubts. Its top is the polarisation's negative face.", "r²SCAN+rVV10": -0.662, "r²SCAN": -0.627, "PBEsol": -0.598, "LDA": -0.602, "one-shot HSE06": -0.636}, {"member": "Hf0.5Zr0.5O2", "note": "Its record lists doubts. Its top is the polarisation's negative face.", "r²SCAN+rVV10": -0.805, "r²SCAN": -0.751, "PBEsol": -0.686, "LDA": -0.691, "one-shot HSE06": -0.716}], "agreement": {"margin": 0.03, "all methods": {"on_each_member's_sign": {"agree": 3, "disagree": 0}, "on_each_pair's_order": {"agree": 3, "disagree": 0}}, "r²SCAN against r²SCAN+rVV10": {"on_each_member's_sign": {"agree": 3, "disagree": 0}, "on_each_pair's_order": {"agree": 3, "disagree": 0}, "mean_difference": 0.0513, "mean_absolute_difference_as_percent_of_the_mean_size": 6.5, "mean_absolute_difference_in_changes_between_members_as_percent_of_their_mean_size": 12.7}, "PBEsol against r²SCAN+rVV10": {"on_each_member's_sign": {"agree": 3, "disagree": 0}, "on_each_pair's_order": {"agree": 3, "disagree": 0}, "mean_difference": 0.104, "mean_absolute_difference_as_percent_of_the_mean_size": 13.2, "mean_absolute_difference_in_changes_between_members_as_percent_of_their_mean_size": 27.4}, "LDA against r²SCAN+rVV10": {"on_each_member's_sign": {"agree": 3, "disagree": 0}, "on_each_pair's_order": {"agree": 3, "disagree": 0}, "mean_difference": 0.0917, "mean_absolute_difference_as_percent_of_the_mean_size": 11.6, "mean_absolute_difference_in_changes_between_members_as_percent_of_their_mean_size": 22.8}, "one-shot HSE06 against r²SCAN+rVV10": {"on_each_member's_sign": {"agree": 3, "disagree": 0}, "on_each_pair's_order": {"agree": 3, "disagree": 0}, "mean_difference": 0.0763, "mean_absolute_difference_as_percent_of_the_mean_size": 9.7, "mean_absolute_difference_in_changes_between_members_as_percent_of_their_mean_size": 37.1}}}, {"quantity": "the segregation energy from the middle to the bottom layer, in eV for each atom of the first-named dopant", "methods_and_checks": ["Single points, in VASP unless another code is named, on r²SCAN+rVV10 structures that the learned potential PET-MAD searched, at 0 K with static nuclei. One-shot HSE06 is HSE06's energy and levels on r²SCAN+rVV10's orbitals, without self-consistency. Each member is in the lowest form that was found to keep its phase and its dopants' depth, and their sites in those needn't be alike. r²SCAN+rVV10's segregation energies, against 4 estimated from annealed surfaces (Y in ZrO2 and Al2O3, Ca in MgO and Mg in Al2O3): 143% off on average (our mark is 50%), and 3 are too large in size; 4 of 4 have the right sign. This missed our marks. Their trends across dopants, and the solution energies, are unchecked. A search with twice the effort, from another seed, found a lower form, by over 0.05 eV a cell, in 3 of 35 of the dopants' depths that keep their phase. The largest gain was 1.05 eV a cell, or 70% of their mean solution energy."], "members": [{"member": "HfO2", "note": "Its record lists doubts. Its top is the polarisation's negative face.", "r²SCAN+rVV10": -1.314, "r²SCAN": -1.261, "PBEsol": -1.158, "LDA": -1.203, "one-shot HSE06": -1.252}, {"member": "ZrO2", "note": "Its record lists doubts. Its top is the polarisation's negative face.", "r²SCAN+rVV10": -1.032, "r²SCAN": -1.009, "PBEsol": -0.948, "LDA": -0.952, "one-shot HSE06": -1.069}, {"member": "Hf0.5Zr0.5O2", "note": "Its record lists doubts. Its top is the polarisation's negative face.", "r²SCAN+rVV10": -1.177, "r²SCAN": -1.136, "PBEsol": -1.048, "LDA": -1.069, "one-shot HSE06": -1.154}], "agreement": {"margin": 0.03, "all methods": {"on_each_member's_sign": {"agree": 3, "disagree": 0}, "on_each_pair's_order": {"agree": 3, "disagree": 0}}, "r²SCAN against r²SCAN+rVV10": {"on_each_member's_sign": {"agree": 3, "disagree": 0}, "on_each_pair's_order": {"agree": 3, "disagree": 0}, "mean_difference": 0.039, "mean_absolute_difference_as_percent_of_the_mean_size": 3.3, "mean_absolute_difference_in_changes_between_members_as_percent_of_their_mean_size": 10.6}, "PBEsol against r²SCAN+rVV10": {"on_each_member's_sign": {"agree": 3, "disagree": 0}, "on_each_pair's_order": {"agree": 3, "disagree": 0}, "mean_difference": 0.123, "mean_absolute_difference_as_percent_of_the_mean_size": 10.5, "mean_absolute_difference_in_changes_between_members_as_percent_of_their_mean_size": 25.5}, "LDA against r²SCAN+rVV10": {"on_each_member's_sign": {"agree": 3, "disagree": 0}, "on_each_pair's_order": {"agree": 3, "disagree": 0}, "mean_difference": 0.0997, "mean_absolute_difference_as_percent_of_the_mean_size": 8.5, "mean_absolute_difference_in_changes_between_members_as_percent_of_their_mean_size": 11.0}, "one-shot HSE06 against r²SCAN+rVV10": {"on_each_member's_sign": {"agree": 3, "disagree": 0}, "on_each_pair's_order": {"agree": 3, "disagree": 0}, "mean_difference": 0.016, "mean_absolute_difference_as_percent_of_the_mean_size": 3.5, "mean_absolute_difference_in_changes_between_members_as_percent_of_their_mean_size": 35.1}}}, {"quantity": "the solution energy in the middle, against the dopants' and the host's own compounds, in eV for each atom of the first-named dopant", "methods_and_checks": ["Single points, in VASP unless another code is named, on r²SCAN+rVV10 structures that the learned potential PET-MAD searched, at 0 K with static nuclei. One-shot HSE06 is HSE06's energy and levels on r²SCAN+rVV10's orbitals, without self-consistency. Each member is in the lowest form that was found to keep its phase and its dopants' depth, and their sites in those needn't be alike. r²SCAN+rVV10's segregation energies, against 4 estimated from annealed surfaces (Y in ZrO2 and Al2O3, Ca in MgO and Mg in Al2O3): 143% off on average (our mark is 50%), and 3 are too large in size; 4 of 4 have the right sign. This missed our marks. Their trends across dopants, and the solution energies, are unchecked. A search with twice the effort, from another seed, found a lower form, by over 0.05 eV a cell, in 3 of 35 of the dopants' depths that keep their phase. The largest gain was 1.05 eV a cell, or 70% of their mean solution energy."], "members": [{"member": "HfO2", "note": "Its record lists doubts. Its top is the polarisation's negative face.", "r²SCAN+rVV10": 0.386, "r²SCAN": 0.363, "PBEsol": 0.317, "LDA": 0.265, "one-shot HSE06": 0.32}, {"member": "ZrO2", "note": "Its record lists doubts. Its top is the polarisation's negative face.", "r²SCAN+rVV10": 0.237, "r²SCAN": 0.232, "PBEsol": 0.19, "LDA": 0.129, "one-shot HSE06": 0.215}, {"member": "Hf0.5Zr0.5O2", "note": "Its record lists doubts. Its top is the polarisation's negative face.", "r²SCAN+rVV10": 0.304, "r²SCAN": 0.296, "PBEsol": 0.239, "LDA": 0.168, "one-shot HSE06": 0.259}], "agreement": {"margin": 0.03, "all methods": {"on_each_member's_sign": {"agree": 3, "disagree": 0}, "on_each_pair's_order": {"agree": 3, "disagree": 0}}, "r²SCAN against r²SCAN+rVV10": {"on_each_member's_sign": {"agree": 3, "disagree": 0}, "on_each_pair's_order": {"agree": 3, "disagree": 0}, "mean_difference": -0.012, "mean_absolute_difference_as_percent_of_the_mean_size": 3.9, "mean_absolute_difference_in_changes_between_members_as_percent_of_their_mean_size": 12.1}, "PBEsol against r²SCAN+rVV10": {"on_each_member's_sign": {"agree": 3, "disagree": 0}, "on_each_pair's_order": {"agree": 3, "disagree": 0}, "mean_difference": -0.0603, "mean_absolute_difference_as_percent_of_the_mean_size": 19.5, "mean_absolute_difference_in_changes_between_members_as_percent_of_their_mean_size": 14.8}, "LDA against r²SCAN+rVV10": {"on_each_member's_sign": {"agree": 3, "disagree": 0}, "on_each_pair's_order": {"agree": 3, "disagree": 0}, "mean_difference": -0.122, "mean_absolute_difference_as_percent_of_the_mean_size": 39.4, "mean_absolute_difference_in_changes_between_members_as_percent_of_their_mean_size": 18.8}, "one-shot HSE06 against r²SCAN+rVV10": {"on_each_member's_sign": {"agree": 3, "disagree": 0}, "on_each_pair's_order": {"agree": 3, "disagree": 0}, "mean_difference": -0.0443, "mean_absolute_difference_as_percent_of_the_mean_size": 14.3, "mean_absolute_difference_in_changes_between_members_as_percent_of_their_mean_size": 29.5}}}, {"quantity": "the solution energy in the top layer, against the dopants' and the host's own compounds, in eV for each atom of the first-named dopant", "methods_and_checks": ["Single points, in VASP unless another code is named, on r²SCAN+rVV10 structures that the learned potential PET-MAD searched, at 0 K with static nuclei. One-shot HSE06 is HSE06's energy and levels on r²SCAN+rVV10's orbitals, without self-consistency. Each member is in the lowest form that was found to keep its phase and its dopants' depth, and their sites in those needn't be alike. r²SCAN+rVV10's segregation energies, against 4 estimated from annealed surfaces (Y in ZrO2 and Al2O3, Ca in MgO and Mg in Al2O3): 143% off on average (our mark is 50%), and 3 are too large in size; 4 of 4 have the right sign. This missed our marks. Their trends across dopants, and the solution energies, are unchecked. A search with twice the effort, from another seed, found a lower form, by over 0.05 eV a cell, in 3 of 35 of the dopants' depths that keep their phase. The largest gain was 1.05 eV a cell, or 70% of their mean solution energy."], "members": [{"member": "HfO2", "note": "Its record lists doubts. Its top is the polarisation's negative face.", "r²SCAN+rVV10": -0.514, "r²SCAN": -0.471, "PBEsol": -0.453, "LDA": -0.533, "one-shot HSE06": -0.465}, {"member": "ZrO2", "note": "Its record lists doubts. Its top is the polarisation's negative face.", "r²SCAN+rVV10": -0.424, "r²SCAN": -0.395, "PBEsol": -0.407, "LDA": -0.473, "one-shot HSE06": -0.421}, {"member": "Hf0.5Zr0.5O2", "note": "Its record lists doubts. Its top is the polarisation's negative face.", "r²SCAN+rVV10": -0.5, "r²SCAN": -0.455, "PBEsol": -0.447, "LDA": -0.523, "one-shot HSE06": -0.457}], "agreement": {"margin": 0.03, "all methods": {"on_each_member's_sign": {"agree": 3, "disagree": 0}, "on_each_pair's_order": {"agree": 2, "disagree": 0, "too_close_to_tell": 1}}, "r²SCAN against r²SCAN+rVV10": {"on_each_member's_sign": {"agree": 3, "disagree": 0}, "on_each_pair's_order": {"agree": 2, "disagree": 0, "too_close_to_tell": 1}, "mean_difference": 0.039, "mean_absolute_difference_as_percent_of_the_mean_size": 8.1, "mean_absolute_difference_in_changes_between_members_as_percent_of_their_mean_size": 17.8}, "PBEsol against r²SCAN+rVV10": {"on_each_member's_sign": {"agree": 3, "disagree": 0}, "on_each_pair's_order": {"agree": 2, "disagree": 0, "too_close_to_tell": 1}, "mean_difference": 0.0437, "mean_absolute_difference_as_percent_of_the_mean_size": 9.1, "mean_absolute_difference_in_changes_between_members_as_percent_of_their_mean_size": 48.9}, "LDA against r²SCAN+rVV10": {"on_each_member's_sign": {"agree": 3, "disagree": 0}, "on_each_pair's_order": {"agree": 2, "disagree": 0, "too_close_to_tell": 1}, "mean_difference": -0.0303, "mean_absolute_difference_as_percent_of_the_mean_size": 6.3, "mean_absolute_difference_in_changes_between_members_as_percent_of_their_mean_size": 33.3}, "one-shot HSE06 against r²SCAN+rVV10": {"on_each_member's_sign": {"agree": 3, "disagree": 0}, "on_each_pair's_order": {"agree": 2, "disagree": 0, "too_close_to_tell": 1}, "mean_difference": 0.0317, "mean_absolute_difference_as_percent_of_the_mean_size": 6.6, "mean_absolute_difference_in_changes_between_members_as_percent_of_their_mean_size": 51.1}}}, {"quantity": "the change in the top's vacuum level over the bottom's, with the dopants in the top layer, in eV", "methods_and_checks": ["Single points, in VASP unless another code is named, on r²SCAN+rVV10 structures that the learned potential PET-MAD searched, at 0 K with static nuclei. One-shot HSE06 is HSE06's energy and levels on r²SCAN+rVV10's orbitals, without self-consistency. Each member is in the lowest form that was found to keep its phase and its dopants' depth, and their sites in those needn't be alike. It hasn't been checked against measurements. A search with twice the effort, from another seed, found a lower form, by over 0.05 eV a cell, in 3 of 35 of the dopants' depths that keep their phase. The largest gain was 1.05 eV a cell, or 70% of their mean solution energy. With hydrogen on the faces, the levels depend on which of several nearly tied arrangements is lowest. In 33 of our first 94 watered films with several forms, those within 0.1 eV of each other differed by over 0.5 eV in the vacuum's step, and by up to 1.9 eV, or 30% of an ionisation energy. A doped film often has several nearly tied forms, and which is lowest can change the vacuum's step by 1 eV, or as much as its whole size."], "members": [{"member": "HfO2", "note": "Its record lists doubts. Its top is the polarisation's negative face.", "r²SCAN+rVV10": -1.0, "r²SCAN": -1.0, "PBEsol": -0.94, "LDA": -0.95}, {"member": "ZrO2", "note": "Its record lists doubts. Its top is the polarisation's negative face.", "r²SCAN+rVV10": -0.72, "r²SCAN": -0.71, "PBEsol": -0.67, "LDA": -0.67}, {"member": "Hf0.5Zr0.5O2", "note": "Its record lists doubts. Its top is the polarisation's negative face.", "r²SCAN+rVV10": -0.91, "r²SCAN": -0.92, "PBEsol": -0.86, "LDA": -0.87}], "agreement": {"margin": 0.05, "all methods": {"on_each_member's_sign": {"agree": 3, "disagree": 0}, "on_each_pair's_order": {"agree": 3, "disagree": 0}}, "r²SCAN against r²SCAN+rVV10": {"on_each_member's_sign": {"agree": 3, "disagree": 0}, "on_each_pair's_order": {"agree": 3, "disagree": 0}, "mean_difference": 0.0, "mean_absolute_difference_as_percent_of_the_mean_size": 0.8, "mean_absolute_difference_in_changes_between_members_as_percent_of_their_mean_size": 7.1}, "PBEsol against r²SCAN+rVV10": {"on_each_member's_sign": {"agree": 3, "disagree": 0}, "on_each_pair's_order": {"agree": 3, "disagree": 0}, "mean_difference": 0.0533, "mean_absolute_difference_as_percent_of_the_mean_size": 6.1, "mean_absolute_difference_in_changes_between_members_as_percent_of_their_mean_size": 3.6}, "LDA against r²SCAN+rVV10": {"on_each_member's_sign": {"agree": 3, "disagree": 0}, "on_each_pair's_order": {"agree": 3, "disagree": 0}, "mean_difference": 0.0467, "mean_absolute_difference_as_percent_of_the_mean_size": 5.3, "mean_absolute_difference_in_changes_between_members_as_percent_of_their_mean_size": 3.6}}}]}